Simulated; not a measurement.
{"formula": "Cr2Ru", "space_group": "Fd-3m", "property": "magnetic moments under pressure", "method": {"name": "r²SCAN, from cells of slightly less and more volume with the shape and atoms relaxed, at 0 K", "program": "dft", "known_error": "In our tests of r²SCAN on three strongly magnetic metals, the net moment's fall with pressure was within 12% of the measured one in two of them, but three times too small in YFe₂, and in 29 crystals whose d ln m/d ln V was 1 or more, another meta-GGA found no magnetic order in half, and typically differed by a factor of two in the rest."}, "notes": ["The remaining notes are on the crystal's structure and ground state.", "r²SCAN puts the magnetic metals Cr, Fe and Co too low in energy beside many of their compounds, so one that has been made can seem unstable, most of all where that element is among its competing phases."], "caution": "The crystal's structure or ground state is in some doubt; see the notes after the results.", "values": {"log_moment_slope_with_log_volume": null, "hydrostatic_bulk_modulus_GPa": 273}, "structure": {"origin_choice": 2, "cell": {"a": 6.618}, "sites": [["Cr", "16c", 0, 0, 0], ["Ru", "8b", 0.375, 0.375, 0.375]], "relaxed_in": "r²SCAN", "starting_structure": "a calculated one from the Open Quantum Materials Database"}, "ground_state": {"method": "r²SCAN", "program": "dft", "energy_above_hull_meV_per_atom": 218, "magnetic_order": "antiferromagnetic", "kind_of_order_is_decided_in_this_method": false}, "notes_on_the_results": {"notes": ["With 2% less and more volume (steps of 0.02 in ln V), and the shape and atoms relaxed, in the same magnetic order, the pressure changes by +5.83 and −5.09 GPa, which is a bulk modulus of 273 GPa.", "The moments are lost when squeezed, so no slope is given. From the squeezed cell to the stretched one, the integral of the spin density's size is 0.000, 0.151 and 0.276 μB per atom.", "The remaining notes are on the crystal's structure and ground state.", "The magnetic order is undecided, since the lowest states are too close to rank with confidence. DFT often gives a metal weak moments that the real one lacks, so this one's may not be real."]}, "run_times": {"this_property": ["r²SCAN relaxation in a fixed cell, 9 runs (6 atoms, 11×11×11 k-mesh, spin-polarised, 1 step): 11 to 18 s each on 16 vCPUs (AMD EPYC), summing to 2.1 min."]}}